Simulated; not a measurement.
{"material": "CaPd2P2", "structure_type": "space group I4/mmm", "space_group": "I4/mmm (139)", "method": "Plane-wave PAW DFT, on a perfect, fully ordered crystal. r²SCAN, PBEsol and RPBE each relaxed it at 0 K within its space group, and searched its primitive cell for a lower electronic or magnetic state. Each keeps its own lattice. The main method is r²SCAN, whose lattice and moments any further method takes, with no such search. Spin–orbit coupling is left out unless it's named. The linearised Boltzmann equation was solved with harmonic phonons and their couplings from density-functional perturbation theory. It leaves out thermal expansion, anharmonicity, defects, and scattering by other electrons or by spins. A mean resistivity is that of the mean conductivity. A mean free path is the Fermi surface's ρλ over the resistivity, unless it's weighted by the current.", "lab_check": "This method missed its lab check. At room temperature the main method differed from the measured phonon-limited resistivities of 10 compounds by a factor of 1.6 on average (7 too low). Studies of one compound can differ by 70%. It differed from 16 less certain values, most of which include defects' resistance, by a factor of 1.9 on average (15 too low).", "conventional_cell_by_method": {"r²SCAN": {"a_A": 4.1435, "c_A": 9.704}, "PBEsol": {"a_A": 4.1147, "c_A": 9.6127}, "RPBE": {"a_A": 4.2219, "c_A": 9.7824}}, "primitive_cell_in_r²SCAN": {"vectors_A": [[-2.0717, 2.0717, 4.852], [2.0717, -2.0717, 4.852], [2.0717, 2.0717, -4.852]], "fractional_sites": [["Ca", 0.0, 0.0, 0.0], ["Pd", 0.75, 0.25, 0.5], ["Pd", 0.25, 0.75, 0.5], ["P", 0.3883, 0.3883, 0.0], ["P", 0.6117, 0.6117, 0.0]]}, "by_method": {"r²SCAN": {"resistivity_uohm_cm": {"295 K": {"along a": 31.1, "along c": 11.6, "mean": 19.9}, "373 K": {"along a": 40.0, "along c": 15.1, "mean": 25.8}, "673 K": {"along a": 73.3, "along c": 28.4, "mean": 48.0}}, "at_295_K": {"mean_free_path_nm": {"along a": 5.23, "along c": 8.29}, "current_weighted_mean_free_path_nm": {"along a": 6.49, "along c": 8.86}}, "on_the_0_K_Fermi_surface": {"electron_phonon_coupling": 0.478, "transport_coupling": {"along a": 0.613, "along c": 0.407}, "log_mean_phonon_meV": 14.5, "squared_plasma_energy_eV2": {"along a": 20.0, "along c": 38.0}}}, "PBEsol": {"resistivity_uohm_cm": {"295 K": {"along a": 26.7, "along c": 10.4, "mean": 17.5}, "373 K": {"along a": 34.5, "along c": 13.6, "mean": 22.8}, "673 K": {"along a": 63.5, "along c": 25.6, "mean": 42.5}}, "at_295_K": {"mean_free_path_nm": {"along a": 5.91, "along c": 9.1}, "current_weighted_mean_free_path_nm": {"along a": 7.24, "along c": 9.73}}, "on_the_0_K_Fermi_surface": {"electron_phonon_coupling": 0.419, "transport_coupling": {"along a": 0.525, "along c": 0.361}, "log_mean_phonon_meV": 15.6, "squared_plasma_energy_eV2": {"along a": 20.0, "along c": 37.5}}}, "RPBE": {"resistivity_uohm_cm": {"295 K": {"along a": 33.4, "along c": 12.6, "mean": 21.5}, "373 K": {"along a": 42.9, "along c": 16.3, "mean": 27.8}, "673 K": {"along a": 78.7, "along c": 30.6, "mean": 51.6}}, "at_295_K": {"mean_free_path_nm": {"along a": 5.04, "along c": 7.76}, "current_weighted_mean_free_path_nm": {"along a": 6.02, "along c": 8.22}}, "on_the_0_K_Fermi_surface": {"electron_phonon_coupling": 0.46, "transport_coupling": {"along a": 0.576, "along c": 0.397}, "log_mean_phonon_meV": 13.9, "squared_plasma_energy_eV2": {"along a": 18.0, "along c": 34.7}}}, "r²SCAN with spin–orbit coupling": {"resistivity_uohm_cm": {"295 K": {"along a": 31.7, "along c": 11.8, "mean": 20.3}, "373 K": {"along a": 40.7, "along c": 15.4, "mean": 26.3}, "673 K": {"along a": 74.6, "along c": 28.9, "mean": 48.8}}, "at_295_K": {"mean_free_path_nm": {"along a": 5.16, "along c": 8.2}, "current_weighted_mean_free_path_nm": {"along a": 6.39, "along c": 8.76}}, "on_the_0_K_Fermi_surface": {"electron_phonon_coupling": 0.478, "transport_coupling": {"along a": 0.608, "along c": 0.409}, "log_mean_phonon_meV": 14.6, "squared_plasma_energy_eV2": {"along a": 19.6, "along c": 37.5}}}}, "mean_resistivity_at_295_K": {"range_across_methods_as_percent_of_their_mean": 20.0, "over_copper's_in_the_same_functional": {"r²SCAN": 12.0, "PBEsol": 10.8, "RPBE": 11.5, "r²SCAN with spin–orbit coupling": 12.2}}, "convergence_in_r²SCAN_at_295_K": {"meshes": {"electrons": [20, 20, 20], "phonons": [4, 4, 4], "scattering": [16, 16, 16]}, "compared_with": "only a scattering mesh of half the divisions", "largest_change_of_the_resistivity_along_an_axis_percent": -0.2}, "run_times": ["r²SCAN relaxation of the crystal, with a search for lower electronic states, in the DFT code (5 atoms): 404 s on 32 vCPUs (AMD EPYC 9755).", "PBEsol relaxation of the crystal, with a search for lower electronic states, in the DFT code (5 atoms): 131 s on 32 vCPUs (AMD EPYC).", "RPBE relaxation of the crystal, with a search for lower electronic states, in the DFT code (5 atoms): 318 s on 32 vCPUs (AMD EPYC 9755).", "r²SCAN phonons and phonon-limited resistivity, in the DFT code, 2 runs (5 atoms): 907 to 2,171 s each on 32 vCPUs (AMD EPYC, Intel Xeon).", "PBEsol phonons and phonon-limited resistivity, in the DFT code, 2 runs (5 atoms): 543 to 653 s each on 32 vCPUs (Intel Xeon).", "RPBE phonons and phonon-limited resistivity, in the DFT code, 2 runs (5 atoms): 688 to 892 s each on 32 vCPUs (AMD EPYC, Intel Xeon).", "r²SCAN with spin–orbit coupling phonons and phonon-limited resistivity, in the DFT code, 2 runs (5 atoms): 20,940 to 25,035 s each on 32 vCPUs (AMD EPYC 9755, Intel Xeon)."]}